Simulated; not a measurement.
{"material": "amorphous B₂Si₂O₇ on SiGe", "family": "amorphous insulators on silicon, germanium and other cubic channels", "design": {"channel": "SiGe", "host": "B", "guest": "Si", "share": 0.5, "nitrogen": 0}, "what": "one cell of amorphous B₂Si₂O₇", "formula": "B22O77Si22", "method": "Quenched from the melt with the learned potential PET-MAD, which also gave the vibrations, and relaxed with its cell in r²SCAN (our DFT code). The gap with vibrations is from one snapshot, so its difference from the gap at rest is noisy. A gap is at Γ. It passes over one filled level for every 20 anions, and up to as many empty ones that are spread over fewer than ten atoms. The optical permittivity is from r²SCAN in VASP.", "check_against_measurements": {"summary": "This method failed its check, against internal photoemission from one group on 12 channels and photoemission from seven groups on silicon. Between channels, a change in the insulator's conduction edge over the channel's valence edge was 0.68 eV off (root mean square), where 0.5 was allowed and predicting no change gives 0.70. A change of insulator was 0.69 eV off for electrons, against 0.64, and 0.87 for holes, against 0.92. Without silica, both were about twice as far off as predicting no change. Against internal photoemission, the conduction edges of insulators other than silica lay 0.5 eV too low on silicon, on average, and 0.5 eV too high on germanium. Barriers for holes were 0.7 eV too high on average, and Al₂O₃'s and HfO₂'s on silicon 0.9 to 2.3 eV too high. Nine of the alloy channels weren't compared, SiGe among them. The channel's gap, which the barrier for electrons subtracts, is unchecked, as are the density, the permittivity and the bonds.", "properties": {}}, "caveats": ["By our own rule, a cell is partly crystallised if its cations' strongest Bragg peak is over half a perfect crystal's. Glassy ones have 0.15 to 0.4 of it, and some lie between.", "The hybrid's gaps of these glasses can miss those of real films by about 2 eV either way. Silica's is 9.9 eV against a measured 8.9 (Afanas'ev and Stesmans, 2000)."], "quench_ps": 13.8, "partly_crystallised": false, "density_g_cm3": 1.833, "optical_permittivity_zz": 1.984, "gap_ev": {"r2scan": 6.513, "hse06": 7.56, "dielectric_dependent_pbe0": 10.915, "dielectric_dependent_pbe0_with_vibrations": 10.469}, "cations": {"B": {"anions_around": 2.909, "median_bond_angstrom": 1.363}, "Si": {"anions_around": 4.0, "median_bond_angstrom": 1.618}}, "largest_force_left_ev_angstrom": 0.029, "structure_from_learned_potential": {"lattice_angstrom": [[12.241, 0.0, 0.0], [0.0, 12.241, 0.0], [0.0, 0.0, 12.241]], "sites_fractional": [["O", 0.0995, 0.4821, 0.4183], ["O", 0.0692, 0.3176, 0.9117], ["O", 0.6231, 0.5509, 0.5512], ["Si", 0.5021, 0.5002, 0.5348], ["Si", 0.1977, 0.9761, 0.9716], ["Si", 0.4647, 0.0503, 0.522], ["B", 0.6628, 0.6537, 0.5383], ["O", 0.3761, 0.4738, 0.2293], ["O", 0.2957, 0.4081, 0.4205], ["O", 0.7535, 0.091, 0.6781], ["Si", 0.2084, 0.548, 0.9865], ["B", 0.535, 0.2285, 0.8623], ["O", 0.2682, 0.6739, 0.4633], ["Si", 0.7813, 0.7602, 0.1413], ["O", 0.8625, 0.3197, 0.8466], ["O", 0.6579, 0.985, 0.2359], ["B", 0.5704, 0.6173, 0.8759], ["O", 0.4973, 0.4676, 0.4058], ["B", 0.1526, 0.6985, 0.6674], ["O", 0.089, 0.2808, 0.1292], ["O", 0.9147, 0.4324, 0.4487], ["B", 0.6702, 0.2852, 0.299], ["B", 0.4987, 0.2039, 0.3562], ["O", 0.6755, 0.8668, 0.388], ["B", 0.1313, 0.772, 0.9815], ["O", 0.9437, 0.2775, 0.2922], ["B", 0.8718, 0.1179, 0.0796], ["O", 0.5207, 0.4386, 0.074], ["O", 0.1537, 0.6657, 0.994], ["O", 0.3401, 0.2388, 0.6869], ["O", 0.765, 0.023, 0.8581], ["O", 0.8385, 0.7961, 0.0283], ["B", 0.8194, 0.0656, 0.7665], ["O", 0.5886, 0.6645, 0.9693], ["O", 0.3575, 0.4296, 0.7811], ["O", 0.1886, 0.424, 0.689], ["O", 0.5336, 0.9976, 0.8836], ["B", 0.7088, 0.9011, 0.2889], ["O", 0.1478, 0.0086, 0.0896], ["O", 0.4351, 0.2832, 0.309], ["O", 0.4093, 0.5887, 0.565], ["O", 0.6498, 0.7466, 0.1296], ["B", 0.9282, 0.7611, 0.971], ["Si", 0.2919, 0.1146, 0.6814], ["Si", 0.9852, 0.3614, 0.8166], ["Si", 0.4005, 0.4065, 0.3396], ["O", 0.7019, 0.5181, 0.1582], ["Si", 0.611, 0.8664, 0.5021], ["O", 0.7502, 0.3318, 0.3595], ["O", 0.8219, 0.1967, 0.02], ["O", 0.0259, 0.8101, 0.991], ["O", 0.2121, 0.8448, 0.9625], ["Si", 0.0526, 0.3647, 0.0358], ["O", 0.9325, 0.0836, 0.7685], ["Si", 0.4129, 0.0575, 0.8886], ["B", 0.0319, 0.8409, 0.6207], ["Si", 0.062, 0.2355, 0.2504], ["O", 0.5578, 0.5778, 0.7853], ["O", 0.2485, 0.643, 0.6525], ["O", 0.3485, 0.0405, 0.775], ["O", 0.4763, 0.3892, 0.6012], ["O", 0.9162, 0.6825, 0.8932], ["O", 0.205, 0.512, 0.8604], ["Si", 0.6454, 0.4099, 0.1057], ["B", 0.1182, 0.35, 0.6457], ["O", 0.1359, 0.3118, 0.5426], ["O", 0.1269, 0.7831, 0.6009], ["O", 0.3424, 0.06, 0.572], ["O", 0.127, 0.4705, 0.0551], ["O", 0.0841, 0.6724, 0.7526], ["O", 0.651, 0.3095, 0.1916], ["Si", 0.06, 0.0391, 0.7554], ["O", 0.2399, 0.6804, 0.2597], ["O", 0.5684, 0.0929, 0.6004], ["O", 0.6563, 0.029, 0.0482], ["Si", 0.4269, 0.5232, 0.1186], ["B", 0.2503, 0.4559, 0.7775], ["O", 0.6093, 0.2082, 0.3506], ["O", 0.1577, 0.1097, 0.6915], ["B", 0.5754, 0.6815, 0.0809], ["O", 0.8709, 0.4744, 0.2473], ["O", 0.683, 0.9354, 0.5907], ["O", 0.9344, 0.8026, 0.5811], ["O", 0.7113, 0.3792, 0.9957], ["O", 0.8411, 0.6485, 0.1797], ["B", 0.2544, 0.6742, 0.3581], ["B", 0.3104, 0.6342, 0.56], ["O", 0.0254, 0.3173, 0.6991], ["Si", 0.8268, 0.3197, 0.9743], ["B", 0.7083, 0.029, 0.1458], ["B", 0.6674, 0.0413, 0.6244], ["B", 0.997, 0.5084, 0.4549], ["O", 0.8128, 0.0654, 0.1583], ["O", 0.9807, 0.6091, 0.4986], ["O", 0.4919, 0.9238, 0.4935], ["Si", 0.8907, 0.677, 0.5693], ["B", 0.8046, 0.5455, 0.1948], ["O", 0.9771, 0.09, 0.061], ["O", 0.6338, 0.1854, 0.8916], ["Si", 0.4246, 0.3394, 0.7119], ["O", 0.883, 0.626, 0.6908], ["O", 0.7715, 0.6705, 0.516], ["O", 0.1519, 0.28, 0.3346], ["O", 0.4402, 0.1865, 0.9067], ["O", 0.5303, 0.305, 0.7837], ["B", 0.0621, 0.0646, 0.1294], ["Si", 0.1703, 0.3695, 0.4291], ["O", 0.0385, 0.9316, 0.6823], ["O", 0.921, 0.3869, 0.0424], ["O", 0.3231, 0.0206, 0.9772], ["Si", 0.8704, 0.3778, 0.3366], ["O", 0.4903, 0.6389, 0.137], ["O", 0.7944, 0.848, 0.2385], ["Si", 0.9689, 0.6185, 0.7906], ["Si", 0.6504, 0.0562, 0.9193], ["O", 0.332, 0.5399, 0.0303], ["O", 0.9829, 0.4928, 0.8221], ["O", 0.0649, 0.1043, 0.235], ["O", 0.5937, 0.7413, 0.5401], ["O", 0.4527, 0.1211, 0.4118], ["O", 0.1172, 0.0173, 0.8735]]}, "structure_after_r2scan": {"lattice_angstrom": [[11.757, -0.199, 0.064], [-0.199, 13.009, -0.203], [0.064, -0.203, 12.374]], "sites_fractional": [["O", 0.1149, 0.488, 0.4422], ["O", 0.0725, 0.3412, 0.916], ["O", 0.6214, 0.5728, 0.5623], ["Si", 0.5061, 0.5031, 0.5435], ["Si", 0.1872, 0.9766, 0.9594], ["Si", 0.4651, 0.0438, 0.5027], ["B", 0.6586, 0.6688, 0.5337], ["O", 0.3869, 0.45, 0.248], ["O", 0.31, 0.4032, 0.4421], ["O", 0.7521, 0.0781, 0.671], ["Si", 0.2078, 0.5568, 0.991], ["B", 0.541, 0.2234, 0.8565], ["O", 0.2612, 0.6818, 0.473], ["Si", 0.7771, 0.7459, 0.1566], ["O", 0.861, 0.3044, 0.8528], ["O", 0.6685, 0.9796, 0.2183], ["B", 0.5182, 0.64, 0.8989], ["O", 0.519, 0.4514, 0.4216], ["B", 0.1581, 0.6904, 0.6872], ["O", 0.1059, 0.3316, 0.1311], ["O", 0.9211, 0.4353, 0.4428], ["B", 0.6702, 0.2907, 0.2884], ["B", 0.5072, 0.1925, 0.3494], ["O", 0.6713, 0.879, 0.3746], ["B", 0.1408, 0.7641, 0.9873], ["O", 0.945, 0.2931, 0.2768], ["B", 0.8743, 0.1314, 0.0697], ["O", 0.5124, 0.4411, 0.0739], ["O", 0.2052, 0.6799, 0.9935], ["O", 0.3512, 0.2403, 0.6732], ["O", 0.7706, 0.0264, 0.8516], ["O", 0.8292, 0.7533, 0.0364], ["B", 0.8214, 0.0614, 0.7568], ["O", 0.5617, 0.669, 0.9914], ["O", 0.3571, 0.4048, 0.8036], ["O", 0.1915, 0.4212, 0.7011], ["O", 0.5336, 0.0037, 0.8695], ["B", 0.713, 0.9034, 0.2764], ["O", 0.1361, 0.0219, 0.0727], ["O", 0.4364, 0.2724, 0.3342], ["O", 0.4025, 0.5808, 0.5465], ["O", 0.6393, 0.733, 0.1537], ["B", 0.9238, 0.7226, 0.9806], ["Si", 0.2997, 0.1221, 0.6667], ["Si", 0.9821, 0.3581, 0.8187], ["Si", 0.4148, 0.3928, 0.3575], ["O", 0.7084, 0.5171, 0.1443], ["Si", 0.6038, 0.8666, 0.4869], ["O", 0.7478, 0.3391, 0.3541], ["O", 0.8038, 0.2014, 0.0305], ["O", 0.0266, 0.7645, 0.0088], ["O", 0.1951, 0.8536, 0.9615], ["Si", 0.0455, 0.3908, 0.0363], ["O", 0.937, 0.0824, 0.7535], ["Si", 0.4118, 0.0608, 0.8724], ["B", 0.048, 0.8374, 0.636], ["Si", 0.0739, 0.2681, 0.2383], ["O", 0.4826, 0.6166, 0.809], ["O", 0.2502, 0.6349, 0.6562], ["O", 0.3563, 0.0508, 0.7546], ["O", 0.4841, 0.4094, 0.6245], ["O", 0.9085, 0.6537, 0.8967], ["O", 0.2173, 0.5172, 0.8667], ["Si", 0.6406, 0.4132, 0.1009], ["B", 0.1213, 0.3479, 0.6537], ["O", 0.1346, 0.3179, 0.548], ["O", 0.1469, 0.7871, 0.6511], ["O", 0.3415, 0.0695, 0.5537], ["O", 0.0894, 0.5096, 0.0404], ["O", 0.0806, 0.651, 0.7587], ["O", 0.6418, 0.3255, 0.1901], ["Si", 0.0649, 0.0386, 0.7395], ["O", 0.2512, 0.6449, 0.2718], ["O", 0.5721, 0.0833, 0.5816], ["O", 0.6541, 0.0314, 0.0383], ["Si", 0.4173, 0.5085, 0.1382], ["B", 0.2549, 0.4482, 0.7918], ["O", 0.6196, 0.2025, 0.3244], ["O", 0.1616, 0.1156, 0.685], ["B", 0.559, 0.6725, 0.104], ["O", 0.8721, 0.4793, 0.2482], ["O", 0.6771, 0.9288, 0.5811], ["O", 0.9528, 0.7876, 0.5958], ["O", 0.6972, 0.37, 0.9901], ["O", 0.8329, 0.6484, 0.2121], ["B", 0.2576, 0.6612, 0.3692], ["B", 0.3067, 0.6318, 0.5602], ["O", 0.0295, 0.307, 0.7078], ["Si", 0.8158, 0.3125, 0.9764], ["B", 0.7171, 0.0227, 0.1289], ["B", 0.6664, 0.0304, 0.6123], ["B", 0.0035, 0.5106, 0.4618], ["O", 0.8292, 0.0556, 0.1325], ["O", 0.9797, 0.6061, 0.5016], ["O", 0.481, 0.9209, 0.4819], ["Si", 0.8935, 0.6745, 0.5755], ["B", 0.8042, 0.5469, 0.2014], ["O", 0.9876, 0.1377, 0.0489], ["O", 0.6408, 0.1807, 0.8846], ["Si", 0.4316, 0.3376, 0.7182], ["O", 0.8729, 0.6192, 0.6896], ["O", 0.7728, 0.6892, 0.52], ["O", 0.1547, 0.3044, 0.3364], ["O", 0.4404, 0.1826, 0.898], ["O", 0.5407, 0.2978, 0.7827], ["B", 0.0727, 0.0998, 0.111], ["Si", 0.1764, 0.3771, 0.4419], ["O", 0.0467, 0.9393, 0.6598], ["O", 0.9079, 0.3828, 0.0468], ["O", 0.3184, 0.0188, 0.9563], ["Si", 0.8727, 0.3861, 0.3303], ["O", 0.4788, 0.6209, 0.1616], ["O", 0.8001, 0.8474, 0.2312], ["Si", 0.9578, 0.6, 0.7882], ["Si", 0.6528, 0.0593, 0.912], ["O", 0.3113, 0.5169, 0.0601], ["O", 0.9635, 0.479, 0.8056], ["O", 0.0933, 0.1473, 0.2096], ["O", 0.5851, 0.7462, 0.5151], ["O", 0.469, 0.1024, 0.3903], ["O", 0.1133, 0.0096, 0.8571]]}, "run_times": ["r²SCAN and HSE06 on the channel's crystal in our DFT code (8 atoms): 40 s on 16 vCPUs (AMD EPYC).", "melt, quench and vibrations of the glass with PET-MAD, 6 runs (121 atoms): 1,122 to 1,188 s each on 4 vCPUs (Intel Xeon).", "r²SCAN relaxation of the glass in our DFT code, 6 runs (121 atoms): 136 to 361 s each on 16 vCPUs (AMD EPYC, Intel Xeon).", "levels of the glass in our DFT code, once with HSE06 and twice with dielectric-dependent PBE0, 6 runs (121 atoms): 180 to 384 s each on 16 vCPUs (AMD EPYC, Intel Xeon).", "melt and quench of the insulator on the channel with PET-MAD, 10 runs (247 atoms): 1,205 to 1,570 s each on 16 vCPUs (AMD EPYC, Intel Xeon).", "r²SCAN relaxation of the stack in our DFT code, 10 runs (247 atoms): 220 to 600 s each on 16 vCPUs (AMD EPYC, Intel Xeon)."]}